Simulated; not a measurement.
{"material": "amorphous La₂Si₂O₇ on GaN", "family": "amorphous insulators on GaN and silicon carbide", "design": {"channel": "GaN", "host": "Si", "guest": "La", "share": 0.5, "nitrogen": 0}, "what": "one cell of amorphous La₂Si₂O₇", "formula": "La18O63Si18", "method": "Quenched from the melt with the learned potential PET-MAD, which also gave the vibrations, and relaxed with its cell in r²SCAN (our DFT code). The gap with vibrations is from one snapshot, so its difference from the gap at rest is noisy. A gap is at Γ. It passes over one filled level for every 20 anions, and up to as many empty ones that are spread over fewer than ten atoms. The optical permittivity is from r²SCAN in VASP.", "check_against_measurements": {"summary": "Barriers for holes were compared with 18 photoemission values from three groups, mostly of simple oxides on GaN. A change of insulator within one group's values was 0.63 eV off, against 1.03 eV for predicting no change, but among the metal oxides alone it was hardly better than predicting no change. Barriers for electrons failed the same check (1.6 eV off, no better than no change), and oxynitrides, the interface's own dipole and the other properties are unchecked.", "properties": {"barrier for holes": {"bar": "missed, with an error in a change of 0.63 eV, where 0.5 was allowed and predicting no change gives 1.03", "least_change_taken_as_resolved": "0.65 eV"}}, "failed": {"barrier for electrons": "an error in a change of 1.63 eV, against a bar of 0.50 and 1.60 for predicting no change"}}, "known_limit": "Against 12 measured cases on GaN and SiC, ten of this method's conduction edges were within about 0.8 eV, as often high as low. MgO's was about 3 eV too low, and that of an oxide of Al and Ti 1.5 eV too high. So a change in the barrier for electrons between insulators was no better than predicting none.", "caveats": ["By our own rule, a cell is partly crystallised if its cations' strongest Bragg peak is over half a perfect crystal's. Glassy ones have 0.15 to 0.4 of it, and some lie between.", "The hybrid's gaps of these glasses can miss those of real films by about 2 eV either way. Silica's is 9.9 eV against a measured 8.9 (Afanas'ev and Stesmans, 2000), and MgO's barriers on GaN are 2.3 eV for holes and 0.1 for electrons, against a measured 1.2 and 2.8 (Supardan and colleagues, 2019)."], "quench_ps": 13.8, "partly_crystallised": false, "density_g_cm3": 4.399, "optical_permittivity_zz": 3.083, "gap_ev": {"r2scan": 4.722, "hse06": 5.649, "dielectric_dependent_pbe0": 7.061, "dielectric_dependent_pbe0_with_vibrations": 6.791}, "cations": {"La": {"anions_around": 7.167, "median_bond_angstrom": 2.536}, "Si": {"anions_around": 4.0, "median_bond_angstrom": 1.632}}, "largest_force_left_ev_angstrom": 0.045, "structure_from_learned_potential": {"lattice_angstrom": [[11.488, 0.0, 0.0], [0.0, 11.488, 0.0], [0.0, 0.0, 11.488]], "sites_fractional": [["O", 0.4799, 0.7669, 0.2128], ["La", 0.3561, 0.9084, 0.817], ["La", 0.1912, 0.856, 0.0872], ["O", 0.9456, 0.1934, 0.5561], ["O", 0.4798, 0.5971, 0.5184], ["O", 0.6299, 0.2691, 0.0454], ["O", 0.3233, 0.3133, 0.8175], ["La", 0.8094, 0.7376, 0.7175], ["O", 0.6881, 0.5102, 0.4131], ["O", 0.6138, 0.3631, 0.7605], ["Si", 0.7966, 0.9553, 0.4197], ["O", 0.1534, 0.9281, 0.8888], ["O", 0.0688, 0.602, 0.2824], ["O", 0.2677, 0.4992, 0.3099], ["O", 0.6549, 0.7474, 0.5703], ["La", 0.0627, 0.8671, 0.5261], ["O", 0.7975, 0.7628, 0.9471], ["O", 0.3039, 0.4997, 0.9633], ["Si", 0.7174, 0.8892, 0.936], ["O", 0.4699, 0.1628, 0.1779], ["O", 0.3192, 0.0014, 0.1554], ["La", 0.1054, 0.4162, 0.4086], ["O", 0.3376, 0.1533, 0.9881], ["O", 0.0178, 0.0439, 0.0766], ["Si", 0.8275, 0.6753, 0.0575], ["O", 0.7026, 0.0519, 0.4658], ["O", 0.8567, 0.5817, 0.5664], ["O", 0.4011, 0.967, 0.621], ["Si", 0.6056, 0.2074, 0.1656], ["Si", 0.0738, 0.1743, 0.4925], ["La", 0.2869, 0.6387, 0.6114], ["Si", 0.5503, 0.6676, 0.6203], ["O", 0.7329, 0.8738, 0.3206], ["O", 0.1715, 0.269, 0.538], ["O", 0.5639, 0.1484, 0.6793], ["O", 0.1286, 0.2323, 0.9241], ["O", 0.351, 0.8081, 0.9788], ["La", 0.4481, 0.6406, 0.0607], ["O", 0.8582, 0.6449, 0.3488], ["O", 0.9258, 0.7412, 0.1458], ["O", 0.6284, 0.5887, 0.7152], ["Si", 0.9729, 0.5309, 0.6383], ["La", 0.3521, 0.1704, 0.5944], ["O", 0.8835, 0.2096, 0.7792], ["Si", 0.9687, 0.7028, 0.2793], ["Si", 0.1852, 0.5529, 0.2066], ["La", 0.8102, 0.2293, 0.3621], ["O", 0.0448, 0.2195, 0.3608], ["Si", 0.8793, 0.2703, 0.6569], ["Si", 0.3736, 0.9209, 0.4846], ["O", 0.7152, 0.6529, 0.1362], ["La", 0.9903, 0.068, 0.8701], ["O", 0.1206, 0.4515, 0.1321], ["O", 0.0216, 0.8184, 0.3329], ["Si", 0.8228, 0.534, 0.434], ["Si", 0.3359, 0.1402, 0.1309], ["O", 0.9023, 0.4227, 0.4094], ["O", 0.9516, 0.3933, 0.6572], ["O", 0.194, 0.7833, 0.7224], ["O", 0.0822, 0.7258, 0.9293], ["Si", 0.6097, 0.2777, 0.647], ["La", 0.4879, 0.4249, 0.3657], ["O", 0.2693, 0.8246, 0.4895], ["Si", 0.2593, 0.2016, 0.8799], ["O", 0.2696, 0.1051, 0.7769], ["La", 0.0578, 0.24, 0.1378], ["O", 0.4514, 0.741, 0.6913], ["Si", 0.3173, 0.4543, 0.8333], ["La", 0.7151, 0.436, 0.1047], ["O", 0.5952, 0.5197, 0.9362], ["La", 0.62, 0.6977, 0.3331], ["La", 0.6113, 0.9581, 0.614], ["La", 0.5144, 0.9553, 0.2382], ["O", 0.8924, 0.0321, 0.3491], ["O", 0.3598, 0.047, 0.4223], ["O", 0.8198, 0.9865, 0.9426], ["O", 0.2371, 0.6592, 0.1346], ["La", 0.0797, 0.5281, 0.9351], ["O", 0.9831, 0.8608, 0.7505], ["O", 0.9646, 0.5999, 0.7584], ["Si", 0.5715, 0.4899, 0.8035], ["O", 0.2093, 0.5076, 0.7595], ["O", 0.6672, 0.8763, 0.8042], ["O", 0.6385, 0.9009, 0.049], ["O", 0.6257, 0.302, 0.2722], ["La", 0.8435, 0.9708, 0.154], ["O", 0.0839, 0.5623, 0.5564], ["O", 0.1215, 0.0486, 0.5266], ["O", 0.7473, 0.2831, 0.5993], ["O", 0.535, 0.5248, 0.2124], ["O", 0.8475, 0.8854, 0.5335], ["O", 0.6836, 0.0962, 0.2041], ["O", 0.2495, 0.2265, 0.194], ["Si", 0.097, 0.8143, 0.8216], ["O", 0.4331, 0.5032, 0.7664], ["O", 0.5162, 0.3183, 0.548], ["O", 0.8682, 0.2936, 0.1823], ["O", 0.498, 0.8696, 0.439], ["O", 0.8816, 0.5541, 0.013]]}, "structure_after_r2scan": {"lattice_angstrom": [[11.19, 0.061, -0.355], [0.061, 12.096, -0.134], [-0.355, -0.134, 11.208]], "sites_fractional": [["O", 0.4483, 0.7953, 0.2028], ["La", 0.3741, 0.9004, 0.8161], ["La", 0.2519, 0.8397, 0.105], ["O", 0.9626, 0.2106, 0.5544], ["O", 0.4733, 0.6043, 0.5169], ["O", 0.6352, 0.2701, 0.0383], ["O", 0.3002, 0.3107, 0.7959], ["La", 0.8194, 0.727, 0.7329], ["O", 0.6719, 0.5275, 0.4126], ["O", 0.6278, 0.3604, 0.7493], ["Si", 0.7887, 0.9587, 0.4236], ["O", 0.1675, 0.9294, 0.8941], ["O", 0.0631, 0.6154, 0.2761], ["O", 0.2627, 0.5212, 0.3476], ["O", 0.6532, 0.7474, 0.5971], ["La", 0.0598, 0.896, 0.5295], ["O", 0.7581, 0.7539, 0.9443], ["O", 0.3145, 0.4808, 0.9603], ["Si", 0.6967, 0.8863, 0.9441], ["O", 0.4847, 0.1673, 0.186], ["O", 0.3451, 0.0118, 0.1185], ["La", 0.0891, 0.4121, 0.389], ["O", 0.3594, 0.1884, 0.9846], ["O", 0.9964, 0.0659, 0.0764], ["Si", 0.803, 0.6732, 0.0576], ["O", 0.683, 0.0486, 0.451], ["O", 0.8505, 0.5753, 0.5751], ["O", 0.409, 0.9608, 0.6189], ["Si", 0.6165, 0.2163, 0.1623], ["Si", 0.0865, 0.184, 0.4854], ["La", 0.2735, 0.6386, 0.5998], ["Si", 0.5462, 0.6661, 0.6305], ["O", 0.7299, 0.8753, 0.3193], ["O", 0.1883, 0.2772, 0.5187], ["O", 0.5752, 0.149, 0.6728], ["O", 0.1313, 0.2068, 0.9147], ["O", 0.3611, 0.7769, 0.9609], ["La", 0.458, 0.6219, 0.0456], ["O", 0.8509, 0.6424, 0.3535], ["O", 0.8972, 0.7451, 0.1521], ["O", 0.6263, 0.58, 0.719], ["Si", 0.9732, 0.5199, 0.645], ["La", 0.3567, 0.1581, 0.5859], ["O", 0.8857, 0.1987, 0.7737], ["Si", 0.9552, 0.7053, 0.2852], ["Si", 0.1883, 0.5587, 0.2244], ["La", 0.8175, 0.2264, 0.3606], ["O", 0.0404, 0.2134, 0.3491], ["Si", 0.8861, 0.2707, 0.6589], ["Si", 0.3761, 0.9116, 0.4802], ["O", 0.6893, 0.6406, 0.1294], ["La", 0.9859, 0.0549, 0.8717], ["O", 0.1305, 0.4485, 0.1582], ["O", 0.0055, 0.8153, 0.3485], ["Si", 0.8122, 0.5377, 0.4356], ["Si", 0.3507, 0.1462, 0.12], ["O", 0.8838, 0.4256, 0.4084], ["O", 0.9444, 0.3934, 0.6787], ["O", 0.1915, 0.7852, 0.7172], ["O", 0.0895, 0.7382, 0.9348], ["Si", 0.6152, 0.2714, 0.6375], ["La", 0.4847, 0.4335, 0.3725], ["O", 0.2632, 0.8283, 0.4815], ["Si", 0.2656, 0.1993, 0.8687], ["O", 0.2915, 0.1003, 0.7737], ["La", 0.0651, 0.2436, 0.1229], ["O", 0.441, 0.727, 0.7012], ["Si", 0.312, 0.4439, 0.8218], ["La", 0.7332, 0.4277, 0.1005], ["O", 0.5978, 0.5016, 0.9334], ["La", 0.596, 0.7055, 0.3323], ["La", 0.6249, 0.9613, 0.6232], ["La", 0.5292, 0.972, 0.2549], ["O", 0.8982, 0.0258, 0.3712], ["O", 0.3658, 0.0261, 0.4066], ["O", 0.8161, 0.9581, 0.9311], ["O", 0.2392, 0.6398, 0.1302], ["La", 0.0978, 0.5535, 0.9489], ["O", 0.9826, 0.8602, 0.7524], ["O", 0.9742, 0.5971, 0.7639], ["Si", 0.5736, 0.4773, 0.7942], ["O", 0.203, 0.5152, 0.7601], ["O", 0.6069, 0.8914, 0.8263], ["O", 0.649, 0.9101, 0.0733], ["O", 0.6371, 0.3155, 0.2664], ["La", 0.8531, 0.9667, 0.1597], ["O", 0.0763, 0.5378, 0.5525], ["O", 0.1398, 0.0671, 0.5276], ["O", 0.7518, 0.276, 0.5856], ["O", 0.4973, 0.5511, 0.2288], ["O", 0.8328, 0.9002, 0.5495], ["O", 0.7068, 0.1147, 0.2037], ["O", 0.2566, 0.2118, 0.1954], ["Si", 0.107, 0.8206, 0.826], ["O", 0.4298, 0.4821, 0.7534], ["O", 0.5113, 0.308, 0.538], ["O", 0.8832, 0.3141, 0.1805], ["O", 0.5042, 0.859, 0.4441], ["O", 0.8762, 0.5667, 0.0119]]}, "run_times": ["r²SCAN and HSE06 on the channel's crystal in our DFT code (4 atoms): 11 s on 16 vCPUs (Intel Xeon).", "melt, quench and vibrations of the glass with PET-MAD, 6 runs (99 atoms): 2,179 to 2,580 s each on 4 vCPUs (AMD EPYC).", "r²SCAN relaxation of the glass in our DFT code, 6 runs (99 atoms): 121 to 336 s each on 16 vCPUs (AMD EPYC, Intel Xeon).", "levels of the glass in our DFT code, once with HSE06 and twice with dielectric-dependent PBE0, 6 runs (99 atoms): 197 to 767 s each on 16 vCPUs (AMD EPYC, Intel Xeon).", "melt and quench of the insulator on the channel with PET-MAD, 10 runs (287 atoms): 859 to 2,000 s each on 16 vCPUs (AMD EPYC, Intel Xeon).", "r²SCAN relaxation of the stack in our DFT code, 10 runs (377 atoms): 502 to 1,003 s each on 16 vCPUs (AMD EPYC, Intel Xeon)."]}